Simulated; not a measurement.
{"material": "NaHg2", "space_group": "P6/mmm (191)", "method": "Plane-wave PAW DFT in our DFT code, on a perfect, fully ordered crystal, which may really be disordered, or stable only at another pressure or temperature. The main method, r²SCAN, relaxed it at 0 K within its space group, and searched its primitive cell for a lower electronic or magnetic state. Its Fermi surface is in r²SCAN, PBEsol, LAK (the meta-GGA of Lebeda, Aschebrock and Kümmel), HSE06 and r²SCAN with spin–orbit coupling, all from that structure and any moments, with no further search. Spin–orbit coupling is left out unless it's named. The interpolated bands were cut into sheets at a row of energies, for a thermal mean at 295 K, and Chambers's formula was summed over the electrons' semiclassical orbits on them, without magnetic breakdown. Except in any section on phonons, the scattering isn't calculated. Every state is assumed to have either the same mean free path λ or the same relaxation time, whose size then cancels from the weak-field Hall coefficient. In r²SCAN, PBEsol, LAK, HSE06 and r²SCAN with spin–orbit coupling the sheets are the program's coarser ones, since the run with the usual ones failed. The Hall tensors for assumed scattering in r²SCAN, PBEsol, LAK, HSE06 and r²SCAN with spin–orbit coupling, at 295 K, and any bands' parts of them, come instead from further runs, in which our own code summed the weak-field limit of Chambers's formula over the sheets' triangles, with no orbits. Those sheets were cut at the usual accuracy, though in r²SCAN, PBEsol, LAK and HSE06 without the program's optional refinement.", "definitions": "The Hall tensor R is that of E = (R B) × J, and is negative for electrons. Its mean is a third of its trace. The Hall density is 1/|eR|, from that mean, and counts the carriers only for a single round pocket. ρλ is the resistivity times an equal path, and its mean is that of the mean conductivity. The Hall mobility is the size of the mean R over the mean resistivity, so in an anisotropic metal it mixes directions. It's left out where the anisotropy is extreme, or puts it above the mobility for every choice of axes. The ballistic conductance is per area of the named plane. x lies along a, y in the plane of a and b, and z at right angles to both.", "tests": "Our tests, as shares of a Hall tensor's largest component (or of 0.5e-10 m³/C, if that is more), for assumed scattering: in the main method, finer meshes and sheets moved about 4,000 metals' tensors at 0 K by a median 0.3%, about one in 100 by over 10%, and the worst by 56%. Our own sum over the triangles stands in for the orbits where the usual sheets failed, where ρλ differs over tenfold between directions, or where the tensors at 0 and 295 K lie very far apart. In PBEsol, VASP with BoltzTraP2 repeated 131 cells of up to 8 atoms within a median 2.5% for equal paths and 5% for equal times, though a tenth were over about 20% off, and the worst 73%. The finer settings moved the mean transverse magnetoresistance at 100 T nm by a median 0.3% of itself and up to 20%, where it's over 0.001%. HSE06's k-mesh is twice as coarse as the others', and neither it nor the phonons' meshes were tested.", "lab_check": "Our Hall coefficients missed their lab check, which was fixed beforehand for equal paths. In 15 nonmagnetic compounds at room temperature, two of them silicides and none an aluminide, the main method's differed from the measured ones by a median 59%, with one sign wrong, and 5 of 14 elements' signs were wrong too. For equal times the compounds' differed by 57%, with no sign wrong. With the phonons' own scattering they differed by 39%, with no sign wrong, in the 14 that gave a value. Most of the measurements are of films or were read off figures, and three doubtful ones were left out. Other studies of three of our worst misses, which we looked for only afterwards, differ from those used by up to tenfold and lie nearer to ours, so these figures may overstate our errors up to twofold.", "series": ["The Hg–Na system: Hall coefficients", "Crystals in P6/mmm with 2 Hg and 1 X in the primitive cell: Hall coefficients"], "doubts": ["Some of these results are doubtful; see the notes after them."], "with_the_phonons'_scattering": {"method": "The linearised Boltzmann equation was solved at 295 K, at each functional's own 0 K lattice and without spin–orbit coupling, with harmonic phonons and their couplings from density-functional perturbation theory. It leaves out thermal expansion, anharmonicity, defects and all other scattering. The mean free path is ρλ over the resistivity, averaged over three axes.", "doubts": ["Some of these results are doubtful; see the notes after them."], "by_method": {"r²SCAN": {"Hall_coefficient_1e-10_m3_C": {"field along a": -1.46, "field along c": -3.64, "mean": -2.19}, "resistivity_uohm_cm": {"along a": 24.2, "along c": 19.8, "mean": 22.6}, "mean_free_path_nm": 6.0, "Hall_mobility_cm2_V_s": 9.7, "cell_lengths_A": [5.086, 5.086, 3.25]}, "PBEsol": {"Hall_coefficient_1e-10_m3_C": {"field along a": -1.09, "field along c": -2.92, "mean": -1.7}, "resistivity_uohm_cm": {"along a": 17.9, "along c": 13.3, "mean": 16.0}, "mean_free_path_nm": 8.13, "Hall_mobility_cm2_V_s": 11.0, "cell_lengths_A": [5.045, 5.045, 3.174]}}, "no_result": {"RPBE": "Its harmonic phonons have imaginary modes, of up to 1.8i meV, beside which the scattering has no converged value."}, "the_resistivity's_lab_check": "This method missed its lab check. At room temperature the main method differed from the measured phonon-limited resistivities of 10 compounds by a factor of 1.6 on average (7 too low). Studies of one compound can differ by 70%. It differed from 16 less certain values, most of which include defects' resistance, by a factor of 1.9 on average (15 too low).", "notes_on_the_results": {"doubts": ["In PBEsol the program warned that its phonons hadn't converged with their meshes."]}}, "Hall_coefficient_at_295_K_for_assumed_scattering_1e-10_m3_C": {"r²SCAN": {"equal_mean_free_paths": {"field along a": -0.787, "field along c": 0.538, "mean": -0.345}, "equal_relaxation_times": {"field along a": -0.718, "field along c": 0.011, "mean": -0.475}}, "PBEsol": {"equal_mean_free_paths": {"field along a": -0.669, "field along c": 0.65, "mean": -0.229}, "equal_relaxation_times": {"field along a": -0.684, "field along c": -0.177, "mean": -0.515}}, "LAK": {"equal_mean_free_paths": {"field along a": -0.994, "field along c": -0.143, "mean": -0.71}, "equal_relaxation_times": {"field along a": -0.943, "field along c": -0.922, "mean": -0.936}}, "HSE06": {"equal_mean_free_paths": {"field along a": -0.685, "field along c": 1.4, "mean": 0.01}, "equal_relaxation_times": {"field along a": -0.638, "field along c": 0.661, "mean": -0.205}}, "r²SCAN with spin–orbit coupling": {"equal_mean_free_paths": {"field along a": 0.62, "field along c": 0.272, "mean": 0.504}, "equal_relaxation_times": {"field along a": -0.315, "field along c": 0.183, "mean": -0.149}}}, "its_mean_for_equal_paths": {"sign": "The methods disagree on its sign.", "range_across_methods_1e-10_m3_C": 1.21, "as_percent_of_their_mean_size": 340.0, "equal_times_give_the_opposite_sign_in": ["r²SCAN with spin–orbit coupling"]}, "from_that_mean": {"r²SCAN": {"sign": "as of electrons", "Hall_density_1e22_per_cm3": 18.1, "Hall_density_per_atom": 4.39, "Hall_mobility_for_each_nm_of_path_cm2_V_s": 0.259}, "PBEsol": {"sign": "as of electrons", "Hall_density_1e22_per_cm3": 27.2, "Hall_density_per_atom": 6.61, "Hall_mobility_for_each_nm_of_path_cm2_V_s": 0.175}, "LAK": {"sign": "as of electrons", "Hall_density_1e22_per_cm3": 8.79, "Hall_density_per_atom": 2.13, "Hall_mobility_for_each_nm_of_path_cm2_V_s": 0.525}}, "by_band_in_r²SCAN_for_equal_paths": {"about": "The bands near the Fermi level, upwards in energy, but for those with next to no part. Two that a screw axis sticks together on a face of the zone count as one.", "bands": [{"percent_of_the_conductivity": 9.5, "part_of_the_mean_Hall_coefficient_1e-10_m3_C": 1.05}, {"percent_of_the_conductivity": 90.5, "part_of_the_mean_Hall_coefficient_1e-10_m3_C": -1.4}]}, "magnetoresistance": {"about": "The rise of the resistivity in a field, in % and to no finer than 0.001, for equal paths. It depends only on the field times the path. A mean is over fields and currents along x, y and z. These values have no lab check.", "transverse_mean": {"r²SCAN": {"100 T nm": 1.0, "1000 T nm": 27.0}, "PBEsol": {"100 T nm": 1.1, "1000 T nm": 27.0}, "LAK": {"100 T nm": 1.0, "1000 T nm": 26.0}, "HSE06": {"100 T nm": 1.1, "1000 T nm": 27.0}, "r²SCAN with spin–orbit coupling": {"100 T nm": 1.1, "1000 T nm": 29.0}}, "longitudinal_mean": {"r²SCAN": {"100 T nm": 0.33, "1000 T nm": 7.7}, "PBEsol": {"100 T nm": 0.34, "1000 T nm": 7.8}, "LAK": {"100 T nm": 0.32, "1000 T nm": 7.3}, "HSE06": {"100 T nm": 0.35, "1000 T nm": 8.0}, "r²SCAN with spin–orbit coupling": {"100 T nm": 0.35, "1000 T nm": 8.5}}, "in_r²SCAN_at_100_T_nm": {"field along x": {"current along x": 0.48, "current along y": 1.0, "current along z": 1.4}, "field along y": {"current along x": 1.0, "current along y": 0.47, "current along z": 1.4}, "field along z": {"current along x": 0.64, "current along y": 0.64, "current along z": 0.049}}}, "Fermi_surface": {"r²SCAN": {"rho_lambda_1e-16_ohm_m2": {"along a": 15.4, "along c": 10.5, "mean": 13.3}, "mean_speed_1e5_m_s": 11.4, "ballistic_conductance_1e15_S_m2": {"(0001)": 0.673, "(10-10)": 0.513, "(11-20)": 0.512, "(10-11)": 0.597}}, "PBEsol": {"rho_lambda_1e-16_ohm_m2": {"along a": 15.2, "along c": 10.3, "mean": 13.1}, "mean_speed_1e5_m_s": 11.3, "ballistic_conductance_1e15_S_m2": {"(0001)": 0.685, "(10-10)": 0.519, "(11-20)": 0.517, "(10-11)": 0.608}}, "LAK": {"rho_lambda_1e-16_ohm_m2": {"along a": 15.3, "along c": 11.0, "mean": 13.5}, "mean_speed_1e5_m_s": 11.4, "ballistic_conductance_1e15_S_m2": {"(0001)": 0.651, "(10-10)": 0.513, "(11-20)": 0.512, "(10-11)": 0.583}}, "HSE06": {"rho_lambda_1e-16_ohm_m2": {"along a": 15.0, "along c": 10.2, "mean": 13.0}, "mean_speed_1e5_m_s": 12.7, "ballistic_conductance_1e15_S_m2": {"(0001)": 0.693, "(10-10)": 0.527, "(11-20)": 0.525, "(10-11)": 0.615}}, "r²SCAN with spin–orbit coupling": {"rho_lambda_1e-16_ohm_m2": {"along a": 15.2, "along c": 10.7, "mean": 13.3}, "mean_speed_1e5_m_s": 10.7, "ballistic_conductance_1e15_S_m2": {"(0001)": 0.666, "(10-10)": 0.517, "(11-20)": 0.514, "(10-11)": 0.596}}}, "at_0_K": {"Hall_coefficient_1e-10_m3_C": {"r²SCAN": {"equal_mean_free_paths": {"field along a": -0.782, "field along c": 0.548, "mean": -0.339}, "equal_relaxation_times": {"field along a": -0.717, "field along c": 0.002, "mean": -0.477}}}, "largest_change_of_a_component_with_finer_meshes_and_sheets_in_r²SCAN": {"equal_mean_free_paths": {"1e-10_m3_C": 0.003, "percent_of_the_largest_component": 0.3}, "equal_relaxation_times": {"1e-10_m3_C": 0.006, "percent_of_the_largest_component": 0.8}}}, "second_code": {"method": "VASP 6.6.1's PBEsol bands on the same structure, interpolated by BoltzTraP2 and summed at 295 K by our own code. That interpolation converges slowly where bands cross, so its values on a coarser mesh are given too.", "Hall_coefficient_1e-10_m3_C_from_4669_distinct_k_points": {"equal_mean_free_paths": {"field along a": -0.739, "field along c": 0.556, "mean": -0.307}, "equal_relaxation_times": {"field along a": -0.521, "field along c": -0.339, "mean": -0.46}}, "Hall_coefficient_1e-10_m3_C_from_2112_distinct_k_points": {"equal_mean_free_paths": {"field along a": -0.786, "field along c": 0.546, "mean": -0.342}, "equal_relaxation_times": {"field along a": -0.801, "field along c": -0.315, "mean": -0.639}}, "largest_difference_from_dft's_PBEsol_as_percent_of_its_largest_component": {"equal_mean_free_paths": 14.0, "equal_relaxation_times": 24.0}}, "copper_calculated_likewise": {"Hall_coefficient_at_295_K_1e-10_m3_C": {"with_the_phonons'_scattering": {"r²SCAN": -0.399, "PBEsol": -0.389, "RPBE": -0.477}, "equal_mean_free_paths": {"r²SCAN": -0.357, "PBEsol": -0.358, "LAK": -0.35, "HSE06": -0.375}, "equal_relaxation_times": {"r²SCAN": -0.452, "PBEsol": -0.453, "LAK": -0.444, "HSE06": -0.472}}, "transverse_magnetoresistance_at_100_T_nm_percent": {"r²SCAN": 0.027, "PBEsol": 0.027, "LAK": 0.027, "HSE06": 0.028}}, "structure_in_r²SCAN": {"conventional_cell": {"lengths_A": [5.086, 5.086, 3.2495], "angles_deg": [90.0, 90.0, 120.0]}, "primitive_vectors_A": [[5.086, 0.0, 0.0], [-2.543, 4.4046, 0.0], [0.0, 0.0, 3.2495]], "fractional_sites": [["Na", 0.0, 0.0, 0.0], ["Hg", 0.3333, 0.6667, 0.5], ["Hg", 0.6667, 0.3333, 0.5]]}, "notes_on_the_results": {"doubts": ["Its lattice has imaginary harmonic phonons at 295 K in RPBE, of up to 1.8i meV. Whether the real crystal keeps this structure wasn't calculated. In RPBE the program warned that its phonons hadn't converged with their meshes.", "For a field along at least one axis, the Hall coefficient's sign depends on the scattering.", "In r²SCAN its bands' parts of the mean Hall coefficient for equal paths nearly cancel, so unequal scattering could change even its sign."]}, "run_times": ["r²SCAN relaxation of the crystal, with a search for lower electronic states, in our DFT code (3 atoms): 19 s on 32 vCPUs (AMD EPYC).", "r²SCAN Fermi sheets at 295 K, with their orbits in a magnetic field, in our DFT code, in which at least one calculation stopped for want of memory: 22 s on 16 vCPUs (Intel Xeon).", "r²SCAN Fermi sheets at 295 K, with their orbits in a magnetic field, in our DFT code (3 atoms): 68 s on 16 vCPUs (Intel Xeon).", "r²SCAN Fermi sheets at 0 K, with their orbits in a magnetic field, in our DFT code, 2 runs (3 atoms): 40 to 135 s each on 16 vCPUs (Intel Xeon).", "PBEsol Fermi sheets at 295 K, with their orbits in a magnetic field, in our DFT code, in which at least one calculation stopped for want of memory: 45 s on 16 vCPUs (Intel Xeon).", "PBEsol Fermi sheets at 295 K, with their orbits in a magnetic field, in our DFT code (3 atoms): 42 s on 16 vCPUs (AMD EPYC).", "LAK Fermi sheets at 295 K, with their orbits in a magnetic field, in our DFT code, in which at least one calculation stopped for want of memory: 28 s on 16 vCPUs (Intel Xeon).", "LAK Fermi sheets at 295 K, with their orbits in a magnetic field, in our DFT code (3 atoms): 64 s on 16 vCPUs (Intel Xeon).", "HSE06 Fermi sheets at 295 K, with their orbits in a magnetic field, in our DFT code, in which at least one calculation stopped for want of memory: 33 s on 16 vCPUs (Intel Xeon).", "HSE06 Fermi sheets at 295 K, with their orbits in a magnetic field, in our DFT code (3 atoms): 35 s on 16 vCPUs (AMD EPYC).", "r²SCAN with spin–orbit coupling Fermi sheets at 295 K, with their orbits in a magnetic field, in our DFT code, in which at least one calculation stopped for want of memory: 115 s on 16 vCPUs (Intel Xeon).", "r²SCAN with spin–orbit coupling Fermi sheets at 295 K, with their orbits in a magnetic field, in our DFT code (3 atoms): 49 s on 16 vCPUs (Intel Xeon).", "r²SCAN phonons and their Hall coefficient, in our DFT code (3 atoms): 162 s on 32 vCPUs (AMD EPYC).", "PBEsol relaxation of the crystal, with a search for lower electronic states, in our DFT code (3 atoms): 16 s on 32 vCPUs (AMD EPYC).", "PBEsol phonons and their Hall coefficient, in our DFT code (3 atoms): 125 s on 32 vCPUs (AMD EPYC).", "RPBE relaxation of the crystal, with a search for lower electronic states, in our DFT code (3 atoms): 25 s on 32 vCPUs (AMD EPYC).", "RPBE phonons and their Hall coefficient, in our DFT code (3 atoms): 119 s on 32 vCPUs (AMD EPYC).", "r²SCAN Fermi sheets at 295 K, for the sum over their triangles, in our DFT code (3 atoms): 28 s on 16 vCPUs (Intel Xeon).", "PBEsol Fermi sheets at 295 K, for the sum over their triangles, in our DFT code (3 atoms): 24 s on 16 vCPUs (Intel Xeon).", "LAK Fermi sheets at 295 K, for the sum over their triangles, in our DFT code (3 atoms): 37 s on 16 vCPUs (Intel Xeon).", "HSE06 Fermi sheets at 295 K, for the sum over their triangles, in our DFT code (3 atoms): 21 s on 16 vCPUs (AMD EPYC).", "r²SCAN with spin–orbit coupling Fermi sheets at 295 K, for the sum over their triangles, in our DFT code, 2 runs (3 atoms): 44 to 199 s each on 16 vCPUs (AMD EPYC, Intel Xeon)."]}